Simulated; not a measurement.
{"formula": "Na3AlCr2S6", "space_group": "C2/m", "property": "band gap", "method": {"name": "HSE06, without phonons or spin–orbit coupling", "program": "dft", "known_error": "In our tests on 44 magnetic insulators of 3d metals, HSE06 missed the measured gap, mostly an edge of absorption, by 0.7 eV on average, and was usually too wide."}, "notes": ["The least direct gap is taken within one spin.", "HSE06's band edges were sought on its k-mesh, at points where the ground state's bands lie at or near their edges, and where its own levels pointed to a narrower gap. So a place that symmetry doesn't fix is usually taken from those bands, and is only rough.", "HSE06 can open a false gap in a magnetic chalcogenide, pnictide or intermetallic compound of V, Cr, Fe, Co or Ni that is really a metal, or make a real gap far too wide: in one of our tests three times the measured one.", "Excitations within a partly filled d shell can absorb light far below this gap.", "Coordinates of k are in the reciprocal axes of the conventional cell.", "The remaining notes are on the crystal's structure and ground state.", "r²SCAN can choose the wrong magnetic order, or give one to a crystal that really has none."], "caution": "The crystal's structure or ground state is in some doubt; see the notes after the results.", "structure": {"cell": {"a": 6.179, "b": 10.702, "c": 6.798, "beta": 107.63}, "sites": [["Na", "2a", 0, 0, 0], ["Na", "4g", 0, 0.3322, 0], ["Al", "2d", 0, 0.5, 0.5], ["Cr", "4h", 0, 0.1666, 0.5], ["S", "4i", 0.2346, 0, 0.7012], ["S", "8j", 0.2332, 0.3337, 0.7009]], "relaxed_in": "r²SCAN", "starting_structure": "a calculated one from the Alexandria database"}, "values": {"band_gap_eV": 2.59, "gap_type": "indirect", "valence_top_at": "Γ", "conduction_bottom_at": "near k = (0.2, 0.47, 0.18)", "least_direct_gap_eV": 2.82, "least_direct_gap_at": "Γ"}, "ground_state": {"method": "r²SCAN", "program": "dft", "energy_above_hull_meV_per_atom": 10, "band_gap_eV": 2.0, "magnetic_order": "ferromagnetic", "kind_of_order_is_decided_in_this_method": false}, "notes_on_the_results": {"notes": ["Both edges belong to the majority spin.", "The remaining notes are on the crystal's structure and ground state.", "The magnetic order is undecided, since the lowest states are too close to rank with confidence.", "The gap depends on the order: in r²SCAN and on the same k-points, another state, with opposed spins and no net moment, has a gap that is 0.09 eV wider."]}, "run_times": {"this_property": ["HSE06 single point with band energies (12 atoms, 36 k-points, bands at 7 k-points, spin-polarised): 31 s on 16 vCPUs (Intel Xeon)."]}}